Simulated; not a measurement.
{"formula": "Na4Ni3MnO8", "space_group": "C2/m", "property": "electric field gradients and quadrupole couplings", "method": {"name": "r²SCAN+U (U = 2.4 eV on Ni and 1.7 eV on Mn)", "program": "our DFT code", "known_error": "In our tests on 74 crystals, none a known magnet or with a U, 83 quadrupole couplings lay typically 10% from the measured ones, but small ones can be far off, and in four salts with nearly degenerate d orbitals Fe's Mössbauer splittings were mostly 1.6 to 3 times too large."}, "notes": ["The gradients are for atoms at rest. Vzz is the tensor's principal value of largest size. A coupling is the size of eQVzz/h, for the isotope's tabulated quadrupole moment Q (Stone, IAEA, INDC(NDS)-0833, 2021). A site's number counts its element's sites in the structure's order.", "The gradients are those of the magnetic state, whose order, uneven filling of the orbitals or slight distortion can give a site a gradient or an asymmetry that the structure's symmetry forbids. Where it makes a site's atoms differ, the largest is given. An NQR line leaves out the hyperfine field of that order, which would split it.", "The remaining notes are on the crystal's structure and ground state.", "In our tests on oxides, the gap in r²SCAN with a U missed measured ones by 0.5 eV on average, and was about as often too wide as too narrow.", "r²SCAN+U can choose the wrong magnetic order, or give one to a crystal that really has none."], "caution": "Some of these results are doubtful; see the notes after them.", "structure": {"cell": {"a": 10.184, "b": 5.972, "c": 6.289, "beta": 123.66}, "sites": [["Na", "2a", 0, 0, 0], ["Na", "2b", 0, 0.5, 0], ["Na", "4e", 0.25, 0.25, 0], ["Ni", "2c", 0, 0, 0.5], ["Ni", "4f", 0.25, 0.25, 0.5], ["Mn", "2d", 0, 0.5, 0.5], ["O", "4i", 0.239, 0, 0.6817], ["O", "4i", 0.2744, 0, 0.2839], ["O", "8j", 0.0214, 0.2661, 0.3068]], "relaxed_in": "r²SCAN+U (U = 2.4 eV on Ni and 1.7 eV on Mn)", "starting_structure": "a guess, made by putting other elements into another crystal's structure, and relaxing or resizing it with learned potentials"}, "values": {"sites": {"Na1": {"Vzz_1e21_V_per_m2": -1.07, "asymmetry": 0.3, "Vzz_axis": "at 32° to its shortest bond (to O)", "isotope": "23Na", "quadrupole_coupling_size_MHz": 2.7, "highest_NQR_line_MHz": 1.37}, "Na2": {"Vzz_1e21_V_per_m2": -2.06, "asymmetry": 0.03, "Vzz_axis": "at 41° to its shortest bond (to O)", "isotope": "23Na", "quadrupole_coupling_size_MHz": 5.18, "highest_NQR_line_MHz": 2.59}, "Na3": {"Vzz_1e21_V_per_m2": -2.11, "asymmetry": 0.39, "Vzz_axis": "at 18° to its shortest bond (to O)", "isotope": "23Na", "quadrupole_coupling_size_MHz": 5.31, "highest_NQR_line_MHz": 2.72}, "Ni1": {"Vzz_1e21_V_per_m2": -2.69, "asymmetry": 0.14, "isotope": "61Ni", "quadrupole_coupling_size_MHz": 10.5, "highest_NQR_line_MHz": 5.29}, "Ni2": {"Vzz_1e21_V_per_m2": -5.49, "asymmetry": 0.41, "isotope": "61Ni", "quadrupole_coupling_size_MHz": 21.5, "highest_NQR_line_MHz": 11.1}, "Mn": {"Vzz_1e21_V_per_m2": -2.09, "asymmetry": 0.35, "isotope": "55Mn", "quadrupole_coupling_size_MHz": 16.6, "highest_NQR_line_MHz": 4.88}, "O1": {"Vzz_1e21_V_per_m2": -8.1, "asymmetry": 0.59, "isotope": "17O", "quadrupole_coupling_size_MHz": 5.02, "highest_NQR_line_MHz": 1.42}, "O2": {"Vzz_1e21_V_per_m2": 4.7, "asymmetry": 0.28, "isotope": "17O", "quadrupole_coupling_size_MHz": 2.91, "highest_NQR_line_MHz": 0.861}, "O3": {"Vzz_1e21_V_per_m2": -6.2, "asymmetry": 0.64, "isotope": "17O", "quadrupole_coupling_size_MHz": 3.84, "highest_NQR_line_MHz": 1.08}}}, "ground_state": {"method": "r²SCAN+U", "program": "our DFT code", "energy_above_hull_meV_per_atom": 10, "magnetic_order": "ferrimagnetic", "kind_of_order_is_decided_in_this_method": false}, "notes_on_the_results": {"notes": ["The gradient at Ni1 and Ni2 is less sure than the known error says. In our repeats of gradients over 0.3 × 10²¹ V/m² that passed our other checks, our DFT code's and VASP's sizes differed by over a quarter at 17 of 48 sites of Ni and 12 of 44 of Ir, against 4% of all others.", "The remaining notes are on the crystal's structure and ground state.", "The magnetic order is undecided, since the lowest states are too close to rank with confidence.", "The gap depends on the order: in r²SCAN+U and on the same k-points, another state, with a net moment of 1.0 μB per formula unit, has a gap that is 0.06 eV wider.", "The electrons with a U may settle in several states, and this is the lowest that a search found in this cell."]}, "run_times": {"this_property": ["Our DFT code, r²SCAN+U single point with electric field gradients (16 atoms, 288 k-points, spin-polarised): 59 s on 16 vCPUs (Intel Xeon)."]}}